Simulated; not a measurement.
{"fragment": "CN", "formula": "CN", "face": "HfSi(210)", "about": "Part of a network of reactions for the thermal atomic layer deposition of HfSi on itself. The slab was cut from the crystal at rev-vdW-DF2's lattice (a = 6.878, b = 3.778, c = 5.234 Å), and is 6.0 Å thick, with its lowest 42% of atoms held and Si outermost. In rev-vdW-DF2 it had the lowest surface energy of 39 endings of 9 low-index faces that aren't polar, each in its smallest cell, at chemical potentials midway between those of the film's equilibria with its two neighbouring solids. In rev-vdW-DF2's tests of this slab with Cl, CO and an adatom, a finer k-mesh than the energies' moved an energy of adsorption by up to 0.004 eV (0.2%), a wider cell (where the site was the same) by 0.009 eV (0.5%), and more held layers by 0.07 eV (4.1%), where the percentages are of those energies' mean size.", "method": "Plane-wave PAW DFT. rev-vdW-DF2 made the structures and vibrations, from starts that learned potentials proposed, and r²SCAN+rVV10, optB88-vdW and RPBE are single points on those structures. optB88-vdW is close kin to rev-vdW-DF2, so their agreement shows little, and RPBE has no dispersion, so it binds large fragments too weakly. A star marks what is adsorbed. Each fragment is alone in its cell on a clean face, where a film that grows is crowded and rough. Energies are electronic, with no zero-point energy unless they say so. The slab is Hf24Si24, with its lowest 20 atoms held, in a cell of 1.07 nm² by 20 Å, with a dipole correction. Its k-mesh is 2×2 shifted for structures and 3×3 for energies, which are extrapolated from a Gaussian smearing of 0.2 eV. Each energy had a search for lower electronic states. rev-vdW-DF2's also tested for a magnet, and the other methods have spin only where it found one. Free molecules and solids were relaxed in rev-vdW-DF2 too, in cells and meshes of their own, and each method has one cutoff for them and the slab. Atoms count as bonded within 1.22 times the sum of their covalent radii plus 0.1 Å, and hollows of different stacking aren't told apart. Wavenumbers are with the slab held still, so by the reduced mass the stretch of a bond to one of its atoms is too low, by up to about half where that atom is much the lighter.", "search": "The learned potential PET-MAD relaxed 40 starts, which were made by docking it at random sites. It then tried 16 changes to the lowest. Another learned potential relaxed 48 more starts. DFT relaxed 5 of the proposed structures.", "known_errors": ["Against 9 binding energies of H, O and small molecules on Ru, Rh and Ir, derived from measurements, the mean absolute error was 0.33 eV (29% of the mean size) in rev-vdW-DF2, 0.49 (43%) in r²SCAN+rVV10, 0.33 (29%) in optB88-vdW and 0.29 (25%) in RPBE. In rev-vdW-DF2, all of them were too strong. RPBE's error is mostly that of NH₃ and two alkanes, which it binds too weakly or not at all. In rev-vdW-DF2, 7 differences between them of over 0.2 eV (0.61 on average) were 25% off, and 100% had the right sign. So rev-vdW-DF2 missed our pass mark (0.2 eV and 25%, with differences under 50% off and 85% right in sign). Trends between faces are barely tested. No measured case had a halogen, a precursor or a large ligand, or was on Mo or a compound.", "A random 75 early fragments were searched again, about three times as hard and from another seed. In rev-vdW-DF2 that found a state over 0.1 eV lower (3% of a mean formation energy) in 6 of them, by at most 0.8 eV. The larger ones among them had had about 50 to 65 starts on PET-MAD, where later ones have 112."], "formation_energy_eV": {"reaction": "CH4(g) + NH3(g) → CN* + 3.5 H2(g)", "rev-vdW-DF2": 1.8, "r²SCAN+rVV10": 2.16, "optB88-vdW": 1.75, "RPBE": 2.55, "range": "0.80 eV, 39% of their mean size (0.41 eV without RPBE)", "signs": "agree"}, "in_rev-vdW-DF2": {"bonded": "C to 2 Hf and 1 Si; N to 2 Hf and 1 Si", "bonds_to_the_slab_Å": {"C1–Hf(s)": [2.17, 2.36], "C1–Si(s)": [2.2], "N2–Hf(s)": [2.18, 2.35], "N2–Si(s)": [2.37]}, "own_bonds_Å": {"C1–N2": 1.27}, "bader_charge_e": -1.53, "bader_charges_e": {"C1": -0.11, "N2": -1.42}, "work_function_eV": {"clean": 4.4, "with_it": 4.57}, "d_band_centre_of_the_bonded_atoms_when_clean_eV": 1.41, "largest_move_of_a_slab_atom_Å": 0.37, "wavenumbers_cm-1": "216 308 385 442 493 1407", "poses_and_their_eV_above_it_on_the_structures_mesh": [["C to 2 Hf and 1 Si; N to 2 Hf and 1 Si", 0.0], ["C to 2 Hf and 1 Si; N to 2 Hf", 0.14], ["C to 2 Hf; N to 1 Hf", 0.17]], "structure_Å": "C1 0.00 0.00 0.69; N2 -0.47 1.18 0.83; Si(s) -1.37 0.00 -1.03; Hf(s) 1.18 1.35 -0.84; Hf(s) 0.56 -1.83 -0.32; Hf(s) -1.70 2.59 -0.27"}, "run_times": ["a search for a fragment's poses with the learned potential PET-MAD (50 atoms): 71 s on 16 vCPUs (AMD EPYC).", "relaxations with a learned potential, and not DFT (50 atoms): 6 s on one shared H100.", "rev-vdW-DF2 relaxation of a slab, 6 runs (48 to 50 atoms): 43 to 172 s each on 16 vCPUs (AMD EPYC, Intel Xeon).", "rev-vdW-DF2 single point on a slab, with a search for lower electronic states, 3 runs (48 to 50 atoms): 19 to 487 s each on 16 vCPUs (AMD EPYC, Intel Xeon).", "r²SCAN+rVV10 single point on a slab, with a search for lower electronic states, 2 runs (48 to 50 atoms): 69 to 219 s each on 16 vCPUs (AMD EPYC, Intel Xeon).", "optB88-vdW single point on a slab, with a search for lower electronic states, 2 runs (48 to 50 atoms): 36 to 100 s each on 16 vCPUs (Intel Xeon).", "RPBE single point on a slab, with a search for lower electronic states, 2 runs (48 to 50 atoms): 28 to 32 s each on 16 vCPUs (AMD EPYC).", "rev-vdW-DF2 force constants of an adsorbate by finite differences in the DFT code (50 atoms): 293 s on 16 vCPUs (Intel Xeon)."]}